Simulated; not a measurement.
{"reaction": "GaCp + H2O → Ga(OH) + CpH", "what": "Exchange of Cp in (cyclopentadienyl)gallium with H2O, in the gas", "ligands": {"Cp": "cyclopentadienyl", "OH": "hydroxo"}, "about": "Each species is calculated as one uncharged molecule in vacuum, in its lowest form found, whatever its form in a real solid, liquid or vapour. Molecules are chosen to fill series, and some have never been made.", "series": ["Exchange of Cp in MCp with H2O, in the gas", "Exchange of X in GaX with H2O, in the gas"], "method": {"program": "The DFT code, in Gaussian basis sets, with all electrons and scalar relativity (X2C).", "structures": "Shapes, conformers and spins were searched with the learned potential OrbMol-v2. The lowest few of each spin were then relaxed in PBE0-D3(BJ), which also gave the harmonic vibrations. That used x2c-TZVPPall on C and H, and the energies' basis on other atoms.", "energies": "Single points on those structures, each with a search for lower electronic states, in x2c-TZVPPall (quadruple zeta from K on) with added diffuse functions, and with no counterpoise correction. Open shells are unrestricted, and so is a singlet where that lowers it. Each species has the spin that is lowest in ωB97M-V, which is the main method. ωB97M(2) is a double hybrid.", "CCSD(T)": "On restricted Hartree–Fock orbitals, in x2c-TZVPPall, plus MP2's change on going to x2c-QZVPPall with added diffuse functions. Hf to Hg instead have cc-pwCVTZ-PP and cc-pwCVQZ-PP, with core potentials. The valence is correlated, with any shells just under it, and the rest is frozen. It isn't extrapolated to a complete basis.", "thermal_terms": "An ideal gas at 1 bar, of rigid rotors with PBE0-D3(BJ)'s unscaled harmonic vibrations. The entropy of modes under about 100 cm⁻¹ is damped by Grimme's formula. Only one conformer counts, so entropies and free energies of floppy molecules are rough. All the methods share these terms, and the spin–orbit shift.", "charges_and_bond_orders": "Intrinsic charges and spin populations come from the DFT code's own form of intrinsic atomic orbitals, and bond orders are Wiberg–Mayer indices in similar orbitals.", "spin_orbit_coupling": "Only degenerate radicals' first-order lowering is counted, from their PBE0 orbitals, or for a free atom from the DFT code's built-in PBE atom."}, "check_against_measurements": "This reaction counts as unchecked, as the check had too few cases like it. On 30 measured exchange enthalpies (nearly all the mean, per ligand, of replacing all of a centre's halides, methyls or hydrides with HF or water), ωB97M-V is off by a mean of 5 kJ/mol (11%), and passes the marks that were set beforehand.", "check_of_the_search": "Of 139 random reactions that were searched again, with 2.5 times the effort and other random starts, 0 of 263 species and 2 of 32 saddles came out over 4 kJ/mol lower. The largest fall in a barrier was 41 kJ/mol (13%). The reaction enthalpies moved by a mean of 0.1 kJ/mol (0.04%). That leaves out 1 whose repeat hadn't ended.", "products_less_reactants": {"enthalpy_at_298_K_kJ_per_mol": {"ωB97M-V": 46.2, "PBE0-D3(BJ)": 55.2, "r²SCAN-D4": 51.0, "ωB97M(2)": 51.4, "CCSD(T)": 49.2}, "agreement": "The 5 values agree on its sign. They span 9 kJ/mol, or 19% of ωB97M-V's.", "its_parts_kJ_per_mol": {"ωB97M-V electronic energy": 50.0, "spin–orbit shift": 0.0, "PBE0-D3(BJ) zero-point energy": -1.7, "heating to 298 K": -2.1}, "PBE0-D3(BJ)_entropy_at_298_K_J_per_mol_K": 29, "ωB97M-V_Gibbs_energy_at_1_bar_kJ_per_mol": {"298 K": 38, "500 K": 32, "700 K": 27}, "D3(BJ)_dispersion's_part_of_PBE0's_value_kJ_per_mol": 1.7}, "barrier": {"path": "One step, in the reactant's spin, in which one molecule of the co-reactant binds to the centre, and passes a hydrogen to the leaving ligand's donor atom. No other mechanism was searched, and one may be faster. Any complex of the two reactants isn't calculated here. Where a Lewis acid meets a base such as NH3 or H2O, the barrier from their complex can be higher by 100 kJ/mol or more.", "search": "It's the lowest found in 16 tries with the learned potential OrbMol-v2, refined in PBE0-D3(BJ). Only the potential's own saddle, which lies close by, was followed downhill to both sides.", "check_against_measurements": "This kind of step is unchecked, as the check had no such case. A check on 9 measured activation energies (of β-hydride elimination from alkyls of B, Al and Ga, and of the decay of SiH4, Si2H6 and GeH4) missed its marks, as only 5 gave a saddle in PBE0. With ωB97M-V added for such saddles, 9 of the same cases give one, and ωB97M-V is off by a mean of 10 kJ/mol (6.3%), and most on Si2H6, whose saddle lies under its products. Its changes between like molecules are 83% off, and too few are clear for a verdict.", "from_the_separate_reactants_to_the_saddle_without_tunnelling": {"enthalpy_at_298_K_kJ_per_mol": {"ωB97M-V": 75.3, "PBE0-D3(BJ)": 61.1, "r²SCAN-D4": 52.8, "ωB97M(2)": 79.7, "CCSD(T)": 80.1}, "agreement": "The 5 values agree on its sign. They span 27 kJ/mol, or 36% of ωB97M-V's.", "its_parts_kJ_per_mol": {"ωB97M-V electronic energy": 86.4, "spin–orbit shift": 0.0, "PBE0-D3(BJ) zero-point energy": -6.3, "heating to 298 K": -4.8}, "PBE0-D3(BJ)_entropy_at_298_K_J_per_mol_K": -130, "ωB97M-V_Gibbs_energy_at_1_bar_kJ_per_mol": {"298 K": 114, "500 K": 141, "700 K": 168}, "D3(BJ)_dispersion's_part_of_PBE0's_value_kJ_per_mol": -13.0}, "saddle_in_PBE0-D3(BJ)": {"imaginary_wavenumber_cm⁻¹": 1046, "breaking": [{"bond": "O–H", "length_Å": 1.305, "order": 0.35}, {"bond": "Ga–C", "length_Å": 3.407, "order": 0.04}], "forming": [{"bond": "C–H", "length_Å": 1.339, "order": 0.44}, {"bond": "Ga–O", "length_Å": 1.962, "order": 0.64}], "moving_hydrogen's_intrinsic_charge_e": 0.29, "centre's_intrinsic_charge_e": 0.41, "atoms_Å": "Ga 0.000 0.000 0.000; C 0.177 3.102 1.397; C -0.330 2.094 2.293; C -1.422 1.496 1.703; C -1.702 2.184 0.467; C -0.775 3.185 0.314; H 0.797 3.930 1.718; H 0.127 1.806 3.228; H -2.015 0.695 2.123; H -2.519 1.960 -0.204; H -0.713 3.873 -0.517; O 1.534 1.207 0.207; H 1.013 2.255 0.783; H 1.976 1.462 -0.607"}}, "rates": {"method": "Transition-state theory for this one path, with no tunnelling or recrossing, for a free precursor molecule in 100 Pa of the co-reactant. It's capped where the step or its reverse would outrun the collisions of hard spheres 5 Å across. Where the two bind by over about 90 kJ/mol, most of the precursor can be held as their complex, and reacts more slowly than this. It's the forward rate alone, in the high-pressure limit, so a small molecule at a reactor's pressure can be far slower, and a surface far faster. The rates aren't checked against measurements, and an error of 10 kJ/mol changes one 8-fold at 300 °C. The methods share their entropies, whose error can be tenfold too, and isn't in the spread.", "200 °C": {"log10_of_the_rate_per_s": {"ωB97M-V": -5.2, "PBE0-D3(BJ)": -3.6, "r²SCAN-D4": -2.7, "ωB97M(2)": -5.7, "CCSD(T)": -5.7}, "spread_across_methods_in_powers_of_ten": 3.0, "in_ωB97M-V": {"set_by": "the saddle", "ΔH_kJ_per_mol": 76, "log10_of_the_prefactor_of_exp(−ΔH/RT)_per_s": 3.1}}, "300 °C": {"log10_of_the_rate_per_s": {"ωB97M-V": -3.7, "PBE0-D3(BJ)": -2.4, "r²SCAN-D4": -1.6, "ωB97M(2)": -4.1, "CCSD(T)": -4.1}, "spread_across_methods_in_powers_of_ten": 2.5, "in_ωB97M-V": {"set_by": "the saddle", "ΔH_kJ_per_mol": 76, "log10_of_the_prefactor_of_exp(−ΔH/RT)_per_s": 3.3}}, "400 °C": {"log10_of_the_rate_per_s": {"ωB97M-V": -2.6, "PBE0-D3(BJ)": -1.5, "r²SCAN-D4": -0.9, "ωB97M(2)": -3.0, "CCSD(T)": -3.0}, "spread_across_methods_in_powers_of_ten": 2.1, "in_ωB97M-V": {"set_by": "the saddle", "ΔH_kJ_per_mol": 77, "log10_of_the_prefactor_of_exp(−ΔH/RT)_per_s": 3.4}}}, "species": [{"species": "GaCp", "name": "(cyclopentadienyl)gallium", "formula": "C5H5Ga", "spin": "singlet", "spins_tried": ["singlet", "triplet"], "starts_relaxed": {"by the learned potential": 30, "by DFT, until clearly higher": 2}, "in_PBE0-D3(BJ)": {"bonds_to_the_centre": [{"ligand": "Cp", "count": 1, "binds": "by 5 of its 5 possible donor atoms", "distances_Å": {"Ga–C": [2.418, 2.418, 2.419, 2.42, 2.42]}, "sum_of_those_bonds'_orders": 1.29, "ligand's_intrinsic_charge_e": -0.26}], "centre's_charge_e": {"intrinsic": 0.26, "Bader": 0.5}, "dipole_moment_D": 0.2, "highest_filled_level_eV": -6.94, "orbital_gap_eV": 6.67, "zero_point_energy_kJ_per_mol": 218.8, "entropy_at_298_K_J_per_mol_K": 303, "strongest_harmonic_infrared_bands_[cm⁻¹,km/mol]": [[217, 9], [263, 40], [812, 211], [1038, 26], [1480, 11]], "atoms_Å": "Ga 0.000 0.000 0.000; C 0.211 2.018 1.320; C -0.035 0.959 2.221; C -1.332 0.461 1.965; C -1.886 1.212 0.906; C -0.932 2.174 0.507; H 1.115 2.604 1.263; H 0.647 0.593 2.973; H -1.814 -0.352 2.487; H -2.867 1.075 0.476; H -1.056 2.902 -0.281"}}, {"species": "H2O", "name": "water", "formula": "H2O", "smiles": "O", "spin": "singlet"}, {"species": "Ga(OH)", "name": "hydroxogallium", "formula": "HGaO", "spin": "singlet", "spins_tried": ["singlet", "triplet"], "starts_relaxed": {"by the learned potential": 14, "by DFT, until clearly higher": 6}, "in_PBE0-D3(BJ)": {"bonds_to_the_centre": [{"ligand": "OH", "count": 1, "distances_Å": {"Ga–O": 1.805}, "bond_order": 0.97, "relaxed_force_constant_N_per_m": 294, "ligand's_intrinsic_charge_e": -0.48}], "centre's_charge_e": {"intrinsic": 0.48, "Bader": 0.7}, "dipole_moment_D": 1.39, "highest_filled_level_eV": -7.16, "orbital_gap_eV": 5.98, "zero_point_energy_kJ_per_mol": 30.0, "entropy_at_298_K_J_per_mol_K": 247, "strongest_harmonic_infrared_bands_[cm⁻¹,km/mol]": [[463, 93], [633, 120], [3922, 51]], "atoms_Å": "Ga 0.000 0.000 0.000; O -0.190 -1.618 -0.779; H 0.450 -2.329 -0.811"}}, {"species": "CpH", "name": "cyclopentadiene", "formula": "C5H6", "smiles": "C1=CCC=C1", "spin": "singlet"}], "run_times": ["search over shapes, conformers and spins, with the learned potential OrbMol-v2, 4 runs (3 to 11 atoms): 12 to 39 s each on 4 vCPUs (AMD EPYC, Intel Xeon).", "PBE0-D3(BJ) relaxations and vibrations, in the DFT code, 4 runs (3 to 11 atoms): 7 to 250 s each on 4 vCPUs (AMD EPYC).", "single points in four functionals, with PBE0's charges and bond orders, in the DFT code, 4 runs (3 to 11 atoms): 13 to 130 s each on 4 vCPUs (AMD EPYC).", "CCSD(T) in a triple-zeta basis, and MP2 in a quadruple-zeta one, in the DFT code, 2 runs (11 to 14 atoms): 49 to 113 s each on 16 vCPUs (AMD EPYC).", "CCSD(T) in a triple-zeta basis, and MP2 in a quadruple-zeta one, in the DFT code, 2 runs (3 atoms): 3 to 7 s each on 4 vCPUs (AMD EPYC).", "CCSD(T) in a triple-zeta basis, and MP2 in a quadruple-zeta one, in the DFT code (11 atoms): 24 s on 8 vCPUs (AMD EPYC).", "search for the saddle point, with the learned potential OrbMol-v2 (14 atoms): 207 s on 4 vCPUs (AMD EPYC).", "PBE0-D3(BJ) saddle search and vibrations, in the DFT code (14 atoms): 96 s on 8 vCPUs (AMD EPYC).", "single points in four functionals, with PBE0's charges and bond orders, in the DFT code (14 atoms): 106 s on 8 vCPUs (AMD EPYC)."]}